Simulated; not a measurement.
{"formula": "Ti8C4O3N", "space_group": "R-3m", "property": "relaxed structure and formation energy", "method": {"name": "r²SCAN", "program": "dft", "known_error": "On compounds other than oxides and halides in our tests, it missed measured formation enthalpies by 0.06 eV per atom and volumes by 1.6% on average. Its competing phases and elements may have used any of our builds. Put on one zero, their energies agreed within 0.13 meV per atom in nine of ten, but about one magnetic run in fifty ended in another state."}, "notes": ["A learned potential took the relaxation's first steps, and DFT finished it. No distortion of lower symmetry was looked for, except any that an order of spins or orbitals brings, so the crystal may be unstable against one.", "The hull is built from a list of measured and predicted phases of these elements, in the same method. Most of those were relaxed by a learned potential and then loosely by DFT, which in a few left the potential's cell as it was.", "In our tests the cohesive energies of 22 transition metals missed by 0.4 eV per atom on average, and a compound carries its elements' errors in proportion.", "The states at the Fermi level are averaged over about 0.1 eV.", "A label such as Ti1 counts that element's sites, in the structure's order.", "The formation energy is relative to ω-Ti (lower in r²SCAN than its usual form), graphite, O₂ molecules and N₂ molecules.", "Our list of phases has no other structure of this formula, so none was compared."], "values": {"formation_energy_eV_per_atom": -1.846, "energy_above_hull_meV_per_atom": 5, "cohesive_energy_eV_per_atom": 6.92, "band_gap_eV": 0.0, "states_at_fermi_level_per_eV_per_atom": 0.37, "unenhanced_sommerfeld_coefficient_mJ_per_K2_per_mol_of_atoms": 0.88, "density_g_per_cm3": 5.15, "volume_Å3_per_atom": 9.93, "magnetic_order": "none", "dimensions_of_bonding": 3, "is_polar": false, "nearest_neighbours_Å": {"Ti–C": 2.09, "Ti–N": 2.16, "Ti–O": 2.21}, "neighbours": {"Ti1": "3 C at 2.09 Å and 3 O at 2.21 Å [TiC₃O₃ octahedron, angles 86 to 93°]", "Ti2": "3 C (2 at 2.09 and 1 at 2.14 Å), 1 N at 2.16 Å and 2 O at 2.21 Å [TiC₃NO₂ octahedron, angles 86 to 93°]", "C1": "6 Ti at 2.14 Å", "C2": "6 Ti at 2.09 Å", "O": "6 Ti at 2.21 Å", "N": "6 Ti at 2.16 Å"}, "shortest_distances_of_other_pairs_Å": {"Ti–Ti": 2.88}, "lowest_mixture_of_other_formulas": [{"formula": "Ti6C3O2N", "space_group": "C2/m", "share_of_atoms": 0.75, "formation_energy_eV_per_atom": -1.815, "structure_is_from": "Alexandria"}, {"formula": "Ti2CO", "space_group": "R-3m", "share_of_atoms": 0.25, "formation_energy_eV_per_atom": -1.957, "structure_is_from": "our own calculations"}], "energy_above_that_mixture_meV_per_atom": 5}, "structure": {"cell": {"a": 6.051, "c": 15.03}, "sites": [["Ti", "6c", 0, 0, 0.2571], ["Ti", "18h", 0.1628, 0.8372, 0.5885], ["C", "3a", 0, 0, 0], ["C", "9e", 0.5, 0, 0], ["O", "9d", 0.5, 0, 0.5], ["N", "3b", 0, 0, 0.5]], "relaxed_in": "r²SCAN", "before_relaxation": {"source": "a calculated one from the Alexandria database", "space_group": "R-3m", "cell": {"a": 6.075, "c": 15.123}, "sites": [["Ti", "6c", 0, 0, 0.2575], ["Ti", "18h", 0.1628, 0.8372, 0.5885], ["C", "3a", 0, 0, 0], ["C", "9e", 0.5, 0, 0], ["O", "9d", 0.5, 0, 0.5], ["N", "3b", 0, 0, 0.5]]}}, "notes_on_the_results": {"notes": ["Through its 3 C and 3 O, Ti1 shares edges with 12 Ti, and corners with 6 Ti (Ti–C/O–Ti 180°). Through its 3 C, 2 O and 1 N, Ti2 shares edges with 12 Ti, and corners with 6 Ti (Ti–C/N/O–Ti 180°).", "The relaxed crystal is itself among the listed phases, one from Alexandria.", "No lower state came from starting with parallel spins."]}, "run_times": {"relaxation_and_ground_state": ["The learned potential PET-MAD, first guess at the structure, which DFT may not use (16 atoms): 16 s on 4 vCPUs (Intel Xeon).", "r²SCAN single point, 4 runs (16 atoms): from 9 s (6×6×6 k-mesh, light settings) to 15 s (6×6×6 k-mesh, spin-polarised, light settings) on 4 vCPUs (AMD EPYC), summing to 51 s.", "r²SCAN single point (16 atoms, 11×11×11 k-mesh): 14 s on 16 vCPUs (AMD EPYC).", "r²SCAN relaxation, 2 runs (16 atoms): 13 s (6×6×6 k-mesh, 7 steps) and 16 s (11×11×11 k-mesh, 4 steps) on 16 vCPUs (AMD EPYC).", "r²SCAN single point with band energies (16 atoms, 7×7×7 k-mesh, bands at 162 k-points): 14 s on 16 vCPUs (AMD EPYC).", "Together these used 20 vCPU-minutes."]}}